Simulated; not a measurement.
{"formula": "MgNiP2O7", "space_group": "P-1", "property": "electric field gradients and quadrupole couplings", "method": {"name": "r²SCAN+U (U = 2.4 eV on Ni)", "program": "our DFT code", "known_error": "In our tests on 74 crystals, none a known magnet or with a U, 83 quadrupole couplings lay typically 10% from the measured ones, but small ones can be far off, and in four salts with nearly degenerate d orbitals Fe's Mössbauer splittings were mostly 1.6 to 3 times too large."}, "notes": ["The gradients are for atoms at rest. Vzz is the tensor's principal value of largest size. A coupling is the size of eQVzz/h, for the isotope's tabulated quadrupole moment Q (Stone, IAEA, INDC(NDS)-0833, 2021). A site's number counts its element's sites in the structure's order.", "The gradient at Ni is less sure than the known error says. In our repeats of gradients over 0.3 × 10²¹ V/m² that passed our other checks, our DFT code's and VASP's sizes differed by over a quarter at 17 of 48 sites of Ni and 12 of 44 of Ir, against 4% of all others.", "The gradients are those of the magnetic state, whose order, uneven filling of the orbitals or slight distortion can give a site a gradient or an asymmetry that the structure's symmetry forbids. Where it makes a site's atoms differ, the largest is given. An NQR line leaves out the hyperfine field of that order, which would split it.", "The remaining notes are on the crystal's structure and ground state.", "In our tests on oxides of divalent Mn or Ni, the gap in r²SCAN with a U was mostly too narrow, by up to 1.8 eV.", "r²SCAN+U can choose the wrong magnetic order, or give one to a crystal that really has none."], "caution": "Some of these results are doubtful; see the notes after them.", "structure": {"cell": {"a": 5.445, "b": 6.357, "c": 7.289, "alpha": 82.38, "beta": 87.24, "gamma": 71.73}, "sites": [["Mg", "2i", 0.1711, 0.3433, 0.3471], ["Ni", "2i", 0.2419, 0.836, 0.7997], ["P", "2i", 0.2659, 0.8039, 0.3869], ["P", "2i", 0.3126, 0.3131, 0.9065], ["O", "2i", 0.1031, 0.649, 0.431], ["O", "2i", 0.1087, 0.0459, 0.3268], ["O", "2i", 0.1433, 0.5466, 0.8293], ["O", "2i", 0.2009, 0.1301, 0.8843], ["O", "2i", 0.3977, 0.31, 0.1039], ["O", "2i", 0.4236, 0.7215, 0.2087], ["O", "2i", 0.447, 0.7862, 0.5465]], "relaxed_in": "r²SCAN+U (U = 2.4 eV on Ni)", "starting_structure": "a calculated one from the Alexandria database"}, "values": {"sites": {"Mg": {"Vzz_1e21_V_per_m2": -1.0, "asymmetry": 0.75, "Vzz_axis": "towards a neighbouring O", "isotope": "25Mg", "quadrupole_coupling_size_MHz": 4.82, "highest_NQR_line_MHz": 1.33}, "Ni": {"Vzz_1e21_V_per_m2": 8.26, "asymmetry": 0.24, "isotope": "61Ni", "quadrupole_coupling_size_MHz": 32.3, "highest_NQR_line_MHz": 16.3}, "P1": {"Vzz_1e21_V_per_m2": 5.33, "asymmetry": 0.22}, "P2": {"Vzz_1e21_V_per_m2": 6.52, "asymmetry": 0.24}, "O1": {"Vzz_1e21_V_per_m2": 9.08, "asymmetry": 0.42, "isotope": "17O", "quadrupole_coupling_size_MHz": 5.62, "highest_NQR_line_MHz": 1.63}, "O2": {"Vzz_1e21_V_per_m2": 9.55, "asymmetry": 0.57, "isotope": "17O", "quadrupole_coupling_size_MHz": 5.91, "highest_NQR_line_MHz": 1.68}, "O3": {"Vzz_1e21_V_per_m2": 9.6, "asymmetry": 0.43, "isotope": "17O", "quadrupole_coupling_size_MHz": 5.94, "highest_NQR_line_MHz": 1.72}, "O4": {"Vzz_1e21_V_per_m2": 10.2, "asymmetry": 0.38, "isotope": "17O", "quadrupole_coupling_size_MHz": 6.34, "highest_NQR_line_MHz": 1.85}, "O5": {"Vzz_1e21_V_per_m2": 9.53, "asymmetry": 0.65, "isotope": "17O", "quadrupole_coupling_size_MHz": 5.9, "highest_NQR_line_MHz": 1.65}, "O6": {"Vzz_1e21_V_per_m2": 14.3, "asymmetry": 0.29, "isotope": "17O", "quadrupole_coupling_size_MHz": 8.82, "highest_NQR_line_MHz": 2.6}, "O7": {"Vzz_1e21_V_per_m2": 8.86, "asymmetry": 0.84, "isotope": "17O", "quadrupole_coupling_size_MHz": 5.49, "highest_NQR_line_MHz": 1.49}}}, "ground_state": {"method": "r²SCAN+U", "program": "our DFT code", "energy_above_hull_meV_per_atom": 4, "magnetic_order": "antiferromagnetic"}, "notes_on_the_results": {"notes": ["Where the asymmetry is near 1, Vzz's sign and axis say little."]}, "run_times": {"this_property": ["Our DFT code, r²SCAN+U single point with electric field gradients (44 atoms, 90 k-points, spin-polarised): 1.7 min on 16 vCPUs (Intel Xeon)."]}}